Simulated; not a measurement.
{"material": "amorphous SiO₂/largely crystalline HfO₂ with an oxide layer of Yb", "family": "dipole layers between amorphous silica and largely crystalline hafnia", "design": {"dopant": "Yb", "codopant": null, "share": 50}, "added_cations_1e14_per_cm2": {"Yb": 7.26}, "method": "Learned potentials made this structure. NEP89 quenched the two films, and PET-MAD relaxed them, and then, with every mass set to 25 u, melted the middle of the stack at 5000 K, held it at 3200 K for 4.5 ps, cooled it to 1400 K in 9 ps and then to 100 K, and relaxed it. r²SCAN in VASP at 420 eV (PAW, Γ point, dipole correction) then relaxed it for up to 12 steps, towards 0.12 eV/Å. Atoms tagged 0 stayed where the potentials put them, and those tagged 2 moved as one body. A threshold shift is the vacuum step of a blank, which is the same stack with a layer of HfO₂, less this stack's. The learned potential is poor for open 4f shells, so it melted Lu in place of Yb, and only the DFT relaxation tells the two apart. There Yb is trivalent, with its 4f electrons held in the core, so their levels are left out of the gap. Our DFT code has no PAW file of Eu, Gd or Yb with 4f in the core, so VASP calculated these cells. The undoped ones are our DFT code's.", "check_against_measurements": "This method missed its check: for six elements, differences between mean shifts were 0.32 V off, where 0.25 was allowed and predicting no change gives 0.44. That supports a large change's direction, and not its size. The other quantities are unchecked. No measured shift was compared for Yb.", "limits": "There is no silicon channel, gate metal or fixed charge, and the layer was put at the interface by hand. The potentials have no explicit long-range electrostatics. PET-MAD's energies favour large dipoles more than r²SCAN's do, so it probably exaggerates differences between layers. The slab's free faces can set its gap. The melt's height is fixed by an assumed volume for each oxide, which the added thickness mostly repeats.", "note": "This is one small glass. Its step scatters from glass to glass by 0.6 to 1.2 V, depending on the layer, so only the mean of many is a prediction. A state's shares are of its weight inside VASP's PAW spheres, and another division would give other shares.", "zero_of_the_shifts": "The blank only adds HfO₂ to HfO₂, which should shift nothing, yet its vacuum step lies 0.26 ± 0.05 V from that of the stack with no layer, for an unknown cause. So the zero of these shifts is unsure by about that much, and those from the blank were mostly more negative than the measured ones.", "threshold_shift_of_all_cells_V": {"mean": -0.272, "standard_error": 0.088, "cells": 127, "mean_from_the_stack_with_no_layer": -0.004}, "r2SCAN": {"vacuum_step_hafnia_less_silica_eV": -1.68, "slab_gap_eV": 4.062, "highest_filled_state_shares": {"O": 0.93, "Si": 0.0, "Hf": 0.0, "Yb": 0.07}, "lowest_empty_state_shares": {"O": 0.15, "Si": 0.0, "Hf": 0.84, "Yb": 0.01}, "threshold_shift_V": -0.226, "largest_force_left_eV_per_angstrom": 0.119, "dopants": {"Yb": {"effective_coordination_number": 5.43, "oxygen_bond_angstrom": 2.226, "share_of_its_oxygens_on_Si": 0.6, "share_of_its_oxygens_on_Hf": 0.54}}, "Si_O_Si_bridges": 39, "oxygens_on_one_Si": 19, "O_O_bonds": 0}, "structure_from_the_learned_potentials": {"cell_angstrom": [10.5, 10.5, 29.0], "elements": "O O O O O Si O Si O O O O Si O Si O Si O Si O O O O Si O Si Si Si O Si O O O Si O Si Si O Si Si O O Si O O Si O Si O O O O O O O Si Si O O O O Si O O O O O O Si O O Si O Hf O O O O Hf Hf O O Hf O O Hf O O Hf O Hf O O O O O Hf O Hf O O O O O O O Hf O O O Hf Hf Hf O O Hf O Hf Hf O O O Hf Hf Hf O O O O O O Hf Hf Hf O O Hf O O O O O O Hf O O Yb Yb Yb O Yb Yb Yb O O O O Yb O O O Yb O O", "tags": "00010111010101100110000000010110111000000010110111001100010111111011110112222121121122112121222212112222122121122112121222111122211211121111121211111111111111111111", "positions_angstrom": [[1.98, 3.914, 8.102], [7.871, 2.614, 8.22], [5.545, 5.747, 6.724], [4.602, 2.011, 15.57], [4.013, 0.08, 6.144], [1.717, 0.937, 12.589], [5.469, 8.482, 10.722], [0.767, 6.242, 11.344], [9.98, 6.447, 5.342], [1.561, 2.092, 15.864], [4.756, 4.007, 8.492], [4.244, 9.843, 14.764], [0.583, 4.335, 8.832], [7.335, 9.783, 9.534], [3.818, 7.614, 10.867], [0.914, 9.46, 9.082], [7.845, 2.907, 6.605], [2.563, 4.635, 14.5], [2.265, 10.182, 9.659], [8.814, 4.104, 6.084], [8.344, 1.584, 5.77], [6.611, 7.559, 8.401], [1.002, 4.284, 5.688], [5.262, 9.753, 6.76], [1.362, 9.98, 6.568], [8.335, 0.04, 6.292], [10.143, 5.045, 6.183], [7.74, 0.184, 10.8], [5.351, 8.254, 6.136], [5.895, 6.391, 14.639], [0.579, 2.063, 12.705], [2.798, 0.661, 8.396], [0.853, 5.332, 12.737], [4.36, 0.94, 14.319], [1.291, 10.038, 13.374], [9.176, 7.733, 5.981], [5.084, 4.227, 6.922], [10.095, 8.07, 7.277], [2.203, 3.553, 6.514], [0.196, 9.522, 7.633], [6.27, 3.27, 6.354], [4.989, 9.603, 8.347], [6.963, 2.994, 11.442], [9.394, 0.018, 7.547], [9.056, 0.969, 10.235], [4.595, 4.583, 10.037], [2.123, 1.965, 6.209], [1.156, 9.064, 14.656], [6.67, 1.437, 10.996], [7.444, 3.062, 12.976], [6.756, 10.362, 6.631], [8.835, 9.25, 5.363], [4.084, 7.674, 12.496], [2.27, 6.8, 11.174], [10.26, 2.956, 9.004], [2.582, 0.539, 6.796], [6.294, 7.138, 6.854], [3.155, 8.904, 10.089], [7.734, 7.048, 6.173], [5.175, 5.379, 13.674], [8.461, 3.382, 10.764], [8.484, 5.14, 15.126], [3.447, 4.063, 11.018], [10.071, 7.284, 11.457], [2.021, 0.555, 11.016], [10.331, 5.324, 7.785], [3.15, 1.35, 13.323], [0.547, 5.06, 10.247], [8.875, 2.406, 9.485], [4.962, 7.098, 15.827], [3.7, 4.014, 6.106], [6.081, 8.822, 9.265], [8.874, 3.576, 14.995], [1.664, 7.35, 22.13], [5.161, 0.667, 23.658], [10.413, 0.981, 21.831], [5.16, 3.474, 23.596], [3.059, 2.064, 17.955], [8.664, 2.1, 22.125], [3.567, 8.544, 16.175], [4.035, 9.737, 17.756], [1.661, 0.668, 23.653], [3.452, 3.5, 19.466], [6.822, 2.551, 17.739], [5.165, 8.728, 23.604], [5.164, 7.352, 22.134], [5.081, 4.796, 19.816], [1.738, 10.08, 19.176], [3.414, 10.016, 23.229], [1.646, 7.603, 20.012], [10.415, 10.018, 23.227], [10.483, 7.644, 17.968], [3.413, 0.982, 21.838], [8.664, 5.915, 23.655], [5.158, 5.914, 23.658], [6.917, 8.76, 21.653], [2.834, 3.558, 16.113], [10.413, 6.234, 21.836], [1.293, 0.92, 17.432], [5.151, 7.87, 19.869], [1.662, 5.914, 23.651], [3.413, 6.235, 21.835], [1.66, 3.475, 23.59], [6.912, 6.235, 21.842], [3.141, 7.326, 17.918], [3.406, 3.504, 21.64], [10.41, 4.764, 23.22], [6.617, 0.014, 18.523], [10.413, 8.755, 21.65], [8.594, 2.572, 19.914], [0.044, 3.411, 19.565], [3.409, 4.764, 23.222], [5.162, 2.1, 22.129], [10.288, 2.246, 17.961], [7.262, 5.167, 18.459], [6.914, 10.018, 23.234], [5.117, 2.187, 19.87], [1.662, 2.099, 22.122], [8.461, 1.021, 18.019], [1.666, 8.726, 23.599], [8.662, 3.476, 23.594], [10.408, 3.506, 21.637], [1.363, 6.185, 18.391], [7.052, 8.892, 19.535], [10.412, 9.097, 19.411], [8.706, 7.582, 19.94], [6.911, 3.509, 21.643], [6.913, 0.985, 21.844], [8.665, 8.727, 23.607], [9.383, 5.938, 16.209], [2.182, 7.727, 14.809], [6.911, 4.765, 23.226], [6.73, 3.562, 19.506], [3.261, 8.761, 19.462], [1.863, 4.744, 19.627], [8.668, 0.668, 23.655], [8.681, 6.529, 18.073], [1.664, 2.299, 20.069], [1.488, 5.087, 16.735], [7.036, 7.712, 17.898], [10.103, 10.271, 17.708], [3.422, 8.758, 21.648], [1.71, 9.771, 16.044], [8.664, 7.354, 22.135], [10.265, 8.248, 14.52], [4.01, 4.42, 17.578], [0.818, 6.015, 14.883], [5.068, 1.223, 17.781], [5.649, 9.147, 12.869], [4.48, 6.252, 10.094], [3.337, 5.356, 12.677], [5.296, 6.174, 18.157], [7.024, 2.262, 15.018], [8.72, 10.151, 19.741], [6.747, 7.612, 13.878], [5.813, 0.845, 13.62], [7.79, 9.698, 12.104], [8.847, 7.896, 12.997], [5.982, 4.078, 10.806], [6.934, 5.43, 15.518], [10.019, 5.219, 18.894], [9.694, 3.617, 12.819], [8.992, 5.75, 13.7], [7.964, 0.849, 16.121]]}, "structure_after_r2SCAN": {"cell_angstrom": [10.5, 10.5, 29.0], "elements": "O O O O O Si O Si O O O O Si O Si O Si O Si O O O O Si O Si Si Si O Si O O O Si O Si Si O Si Si O O Si O O Si O Si O O O O O O O Si Si O O O O Si O O O O O O Si O O Si O Hf O O O O Hf Hf O O Hf O O Hf O O Hf O Hf O O O O O Hf O Hf O O O O O O O Hf O O O Hf Hf Hf O O Hf O Hf Hf O O O Hf Hf Hf O O O O O O Hf Hf Hf O O Hf O O O O O O Hf O O Yb Yb Yb O Yb Yb Yb O O O O Yb O O O Yb O O", "tags": "00010111010101100110000000010110111000000010110111001100010111111011110112222121121122112121222212112222122121122112121222111122211211121111121211111111111111111111", "positions_angstrom": [[1.98, 3.914, 8.102], [7.871, 2.614, 8.22], [5.545, 5.747, 6.724], [4.443, 2.062, 15.452], [4.013, 0.08, 6.144], [1.588, 1.007, 12.501], [5.465, 8.476, 10.708], [0.686, 6.326, 11.26], [9.98, 6.447, 5.342], [1.378, 2.1, 15.676], [4.756, 4.007, 8.492], [4.126, 9.904, 14.65], [0.583, 4.335, 8.832], [7.34, 9.786, 9.504], [3.768, 7.653, 10.833], [0.914, 9.46, 9.082], [7.845, 2.907, 6.605], [2.443, 4.675, 14.378], [2.242, 10.217, 9.647], [8.814, 4.104, 6.084], [8.344, 1.584, 5.77], [6.611, 7.559, 8.401], [1.002, 4.284, 5.688], [5.262, 9.753, 6.76], [1.362, 9.98, 6.568], [8.335, 0.04, 6.292], [10.143, 5.045, 6.183], [7.702, 0.216, 10.759], [5.351, 8.254, 6.136], [5.754, 6.427, 14.49], [0.462, 2.145, 12.592], [2.798, 0.661, 8.396], [0.766, 5.434, 12.662], [4.237, 1.003, 14.199], [1.135, 10.11, 13.268], [9.176, 7.733, 5.981], [5.084, 4.227, 6.922], [10.095, 8.07, 7.277], [2.203, 3.553, 6.514], [0.196, 9.522, 7.633], [6.27, 3.27, 6.354], [4.989, 9.603, 8.347], [6.891, 3.013, 11.371], [9.394, 0.018, 7.547], [9.042, 0.99, 10.246], [4.538, 4.604, 10.008], [2.123, 1.965, 6.209], [1.001, 9.115, 14.525], [6.619, 1.466, 10.886], [7.368, 3.073, 12.9], [6.756, 10.362, 6.631], [8.835, 9.25, 5.363], [4.001, 7.739, 12.462], [2.193, 6.871, 11.078], [10.26, 2.956, 9.004], [2.582, 0.539, 6.796], [6.294, 7.138, 6.854], [3.17, 8.98, 10.089], [7.734, 7.048, 6.173], [5.048, 5.4, 13.53], [8.401, 3.415, 10.712], [8.347, 5.182, 14.968], [3.356, 4.079, 10.941], [9.983, 7.362, 11.351], [1.936, 0.621, 10.955], [10.331, 5.324, 7.785], [3.017, 1.413, 13.231], [0.486, 5.084, 10.229], [8.872, 2.415, 9.475], [4.802, 7.124, 15.663], [3.7, 4.014, 6.106], [6.084, 8.822, 9.257], [8.769, 3.629, 14.882], [1.446, 7.39, 21.867], [4.944, 0.707, 23.394], [10.196, 1.02, 21.568], [4.942, 3.514, 23.332], [2.861, 2.116, 17.755], [8.447, 2.14, 21.862], [3.418, 8.578, 15.996], [3.852, 9.771, 17.586], [1.444, 0.707, 23.39], [3.257, 3.555, 19.238], [6.636, 2.573, 17.475], [4.947, 8.767, 23.34], [4.947, 7.391, 21.871], [4.897, 4.814, 19.599], [1.54, 10.089, 18.973], [3.197, 10.056, 22.966], [1.436, 7.621, 19.78], [10.197, 10.058, 22.964], [10.281, 7.67, 17.758], [3.195, 1.022, 21.574], [8.446, 5.955, 23.392], [4.941, 5.954, 23.394], [6.7, 8.799, 21.389], [2.633, 3.578, 15.956], [10.195, 6.274, 21.572], [1.105, 0.969, 17.256], [4.946, 7.882, 19.634], [1.444, 5.954, 23.388], [3.195, 6.274, 21.572], [1.442, 3.514, 23.327], [6.695, 6.275, 21.579], [2.932, 7.356, 17.696], [3.189, 3.544, 21.377], [10.193, 4.803, 22.956], [6.429, 0.046, 18.291], [10.195, 8.794, 21.386], [8.382, 2.594, 19.674], [-0.163, 3.451, 19.321], [3.192, 4.804, 22.958], [4.944, 2.14, 21.865], [10.082, 2.278, 17.74], [7.072, 5.194, 18.251], [6.697, 10.057, 22.97], [4.919, 2.224, 19.626], [1.444, 2.139, 21.858], [8.288, 1.027, 17.811], [1.449, 8.765, 23.336], [8.444, 3.516, 23.331], [10.19, 3.545, 21.374], [1.149, 6.216, 18.193], [6.845, 8.918, 19.286], [10.22, 9.123, 19.177], [8.485, 7.607, 19.709], [6.694, 3.548, 21.379], [6.696, 1.025, 21.58], [8.447, 8.766, 23.344], [9.234, 6.009, 16.033], [2.039, 7.782, 14.65], [6.694, 4.805, 22.963], [6.538, 3.581, 19.252], [3.054, 8.776, 19.228], [1.657, 4.761, 19.396], [8.45, 0.708, 23.391], [8.481, 6.56, 17.87], [1.437, 2.324, 19.815], [1.289, 5.083, 16.57], [6.842, 7.736, 17.67], [9.934, 10.307, 17.509], [3.204, 8.798, 21.384], [1.568, 9.803, 15.915], [8.447, 7.393, 21.872], [10.12, 8.284, 14.402], [3.83, 4.46, 17.381], [0.682, 6.076, 14.749], [4.866, 1.248, 17.587], [5.559, 9.219, 12.806], [4.415, 6.272, 10.082], [3.213, 5.403, 12.566], [5.104, 6.202, 17.956], [6.908, 2.325, 14.936], [8.514, 10.155, 19.496], [6.626, 7.645, 13.771], [5.692, 0.924, 13.508], [7.701, 9.761, 12.082], [8.715, 7.923, 12.876], [5.915, 4.116, 10.787], [6.795, 5.453, 15.364], [9.82, 5.266, 18.692], [9.581, 3.674, 12.705], [8.845, 5.782, 13.533], [7.851, 0.842, 15.915]]}, "run_times": ["melt and quench of 2 cells with the learned potential PET-MAD, 64 runs (164 atoms): 2,050 to 5,884 s each on 4 vCPUs (AMD EPYC, Intel Xeon).", "r²SCAN relaxation in VASP, 128 runs (164 atoms): 921 to 14,231 s each on 16 vCPUs (AMD EPYC, Intel Xeon).", "HSE06 single point in VASP, 4 runs (164 atoms): 1,206 to 1,840 s each on 16 vCPUs (AMD EPYC)."]}